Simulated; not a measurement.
{"series": "on Si(100)-(2×1), with one H on each dimer atom: SiMe₃L binds at Si–H and loses L as HL", "what_changes": "the ligand L", "about": "These values are gathered from the members' own records, and the series may have further members that aren't given here. A pair of members is compared in the methods that have both. The methods disagree on it if two put it in opposite orders, each by more than any stated margin, and it's otherwise too close to tell if one is within that margin. Signs are counted likewise. A percentage is null where the mean size is within the margin. Agreement between methods doesn't show that they're right.", "quantities": [{"quantity": "the barrier from the lowest earlier minimum on the surface to the saddle, in eV", "methods_and_checks": ["Plane-wave PAW DFT on slabs in the DFT code, with no zero-point terms. A learned potential proposed the structures, r²SCAN+rVV10 converged them, and any other method is a single point on those. This sort of step hasn't been checked against measurements. Where 17 of our saddles' energies from the gas were set against experiments, mostly for small molecules on silicon and metals, r²SCAN+rVV10 was off by 0.38 eV on average (70% of their mean size), and too low in 16. On the same structures the error was 0.30 eV (55%) in rev-vdW-DF2, 0.28 eV (51%) in RPBE. RPBE has no dispersion term, so can put a state that dispersion binds, as it does a large adsorbed molecule, far too high. The methods' agreement is therefore also counted without it. A value “on a cluster” is a hybrid's on the slab, corrected to the named method on a cluster that is cut from it, and so isn't independent of that hybrid's."], "members": [{"member": "Cl", "r²SCAN+rVV10": 1.85, "CCSD(T) on a cluster": 2.08, "HSE06-D3(BJ)": 1.83, "rev-vdW-DF2": 1.72, "RPBE": 2.31, "ωB97M-V": 2.07}, {"member": "NC₄H₈", "r²SCAN+rVV10": 1.2, "CCSD(T) on a cluster": 1.28, "HSE06-D3(BJ)": 1.09, "rev-vdW-DF2": 1.15, "RPBE": 1.5, "ωB97M-V": 1.3}, {"member": "NEt₂", "r²SCAN+rVV10": 1.23, "CCSD(T) on a cluster": 1.33, "HSE06-D3(BJ)": 1.15, "rev-vdW-DF2": 1.17, "RPBE": 1.57, "ωB97M-V": 1.35}, {"member": "NMe₂", "r²SCAN+rVV10": 1.21, "CCSD(T) on a cluster": 1.27, "HSE06-D3(BJ)": 1.09, "rev-vdW-DF2": 1.15, "RPBE": 1.53, "ωB97M-V": 1.29}, {"member": "OEt", "r²SCAN+rVV10": 1.98, "CCSD(T) on a cluster": 2.11, "HSE06-D3(BJ)": 1.86, "rev-vdW-DF2": 1.89, "RPBE": 2.28, "ωB97M-V": 2.07}, {"member": "OMe", "r²SCAN+rVV10": 1.98, "CCSD(T) on a cluster": 2.11, "HSE06-D3(BJ)": 1.85, "rev-vdW-DF2": 1.88, "RPBE": 2.21, "ωB97M-V": 2.08}], "agreement": {"margin": 0.03, "all methods but CCSD(T) on a cluster and RPBE": {"on_each_member's_sign": {"agree": 6, "disagree": 0}, "on_each_pair's_order": {"agree": 9, "disagree": 0, "too_close_to_tell": 6}}, "all methods": {"on_each_member's_sign": {"agree": 6, "disagree": 0}, "on_each_pair's_order": {"agree": 9, "disagree": 1, "too_close_to_tell": 5}}, "HSE06-D3(BJ) against r²SCAN+rVV10": {"on_each_member's_sign": {"agree": 6, "disagree": 0}, "on_each_pair's_order": {"agree": 9, "disagree": 0, "too_close_to_tell": 6}, "mean_difference": -0.0967, "mean_absolute_difference_as_percent_of_the_mean_size": 6.1, "mean_absolute_difference_in_changes_between_members_as_percent_of_their_mean_size": 10.0}, "rev-vdW-DF2 against r²SCAN+rVV10": {"on_each_member's_sign": {"agree": 6, "disagree": 0}, "on_each_pair's_order": {"agree": 11, "disagree": 0, "too_close_to_tell": 4}, "mean_difference": -0.0817, "mean_absolute_difference_as_percent_of_the_mean_size": 5.2, "mean_absolute_difference_in_changes_between_members_as_percent_of_their_mean_size": 8.1}, "ωB97M-V against r²SCAN+rVV10": {"on_each_member's_sign": {"agree": 6, "disagree": 0}, "on_each_pair's_order": {"agree": 9, "disagree": 0, "too_close_to_tell": 6}, "mean_difference": 0.118, "mean_absolute_difference_as_percent_of_the_mean_size": 7.5, "mean_absolute_difference_in_changes_between_members_as_percent_of_their_mean_size": 11.6}, "CCSD(T) on a cluster against r²SCAN+rVV10": {"on_each_member's_sign": {"agree": 6, "disagree": 0}, "on_each_pair's_order": {"agree": 9, "disagree": 0, "too_close_to_tell": 6}, "mean_difference": 0.122, "mean_absolute_difference_as_percent_of_the_mean_size": 7.7, "mean_absolute_difference_in_changes_between_members_as_percent_of_their_mean_size": 15.1}, "RPBE against r²SCAN+rVV10": {"on_each_member's_sign": {"agree": 6, "disagree": 0}, "on_each_pair's_order": {"agree": 9, "disagree": 1, "too_close_to_tell": 5}, "mean_difference": 0.325, "mean_absolute_difference_as_percent_of_the_mean_size": 20.6, "mean_absolute_difference_in_changes_between_members_as_percent_of_their_mean_size": 18.9}}}, {"quantity": "the largest rise on the whole way from the reactants to the products, any desorption included, in eV", "methods_and_checks": ["Plane-wave PAW DFT on slabs in the DFT code, with no zero-point terms. A learned potential proposed the structures, r²SCAN+rVV10 converged them, and any other method is a single point on those. This sort of step hasn't been checked against measurements. Where 17 of our saddles' energies from the gas were set against experiments, mostly for small molecules on silicon and metals, r²SCAN+rVV10 was off by 0.38 eV on average (70% of their mean size), and too low in 16. On the same structures the error was 0.30 eV (55%) in rev-vdW-DF2, 0.28 eV (51%) in RPBE. RPBE has no dispersion term, so can put a state that dispersion binds, as it does a large adsorbed molecule, far too high. The methods' agreement is therefore also counted without it. A value “on a cluster” is a hybrid's on the slab, corrected to the named method on a cluster that is cut from it, and so isn't independent of that hybrid's."], "members": [{"member": "Cl", "r²SCAN+rVV10": 1.85, "CCSD(T) on a cluster": 2.08, "HSE06-D3(BJ)": 1.83, "rev-vdW-DF2": 1.72, "RPBE": 2.6, "ωB97M-V": 2.07}, {"member": "NC₄H₈", "r²SCAN+rVV10": 1.2, "CCSD(T) on a cluster": 1.28, "HSE06-D3(BJ)": 1.09, "rev-vdW-DF2": 1.15, "RPBE": 1.87, "ωB97M-V": 1.3}, {"member": "NEt₂", "r²SCAN+rVV10": 1.23, "CCSD(T) on a cluster": 1.33, "HSE06-D3(BJ)": 1.15, "rev-vdW-DF2": 1.17, "RPBE": 2.01, "ωB97M-V": 1.35}, {"member": "NMe₂", "r²SCAN+rVV10": 1.21, "CCSD(T) on a cluster": 1.27, "HSE06-D3(BJ)": 1.09, "rev-vdW-DF2": 1.15, "RPBE": 1.84, "ωB97M-V": 1.29}, {"member": "OEt", "r²SCAN+rVV10": 1.98, "CCSD(T) on a cluster": 2.11, "HSE06-D3(BJ)": 1.86, "rev-vdW-DF2": 1.89, "RPBE": 2.58, "ωB97M-V": 2.07}, {"member": "OMe", "r²SCAN+rVV10": 1.98, "CCSD(T) on a cluster": 2.11, "HSE06-D3(BJ)": 1.85, "rev-vdW-DF2": 1.88, "RPBE": 2.51, "ωB97M-V": 2.08}], "agreement": {"margin": 0.03, "all methods but CCSD(T) on a cluster and RPBE": {"on_each_member's_sign": {"agree": 6, "disagree": 0}, "on_each_pair's_order": {"agree": 9, "disagree": 0, "too_close_to_tell": 6}}, "all methods": {"on_each_member's_sign": {"agree": 6, "disagree": 0}, "on_each_pair's_order": {"agree": 9, "disagree": 1, "too_close_to_tell": 5}}, "HSE06-D3(BJ) against r²SCAN+rVV10": {"on_each_member's_sign": {"agree": 6, "disagree": 0}, "on_each_pair's_order": {"agree": 9, "disagree": 0, "too_close_to_tell": 6}, "mean_difference": -0.0967, "mean_absolute_difference_as_percent_of_the_mean_size": 6.1, "mean_absolute_difference_in_changes_between_members_as_percent_of_their_mean_size": 10.0}, "rev-vdW-DF2 against r²SCAN+rVV10": {"on_each_member's_sign": {"agree": 6, "disagree": 0}, "on_each_pair's_order": {"agree": 11, "disagree": 0, "too_close_to_tell": 4}, "mean_difference": -0.0817, "mean_absolute_difference_as_percent_of_the_mean_size": 5.2, "mean_absolute_difference_in_changes_between_members_as_percent_of_their_mean_size": 8.1}, "ωB97M-V against r²SCAN+rVV10": {"on_each_member's_sign": {"agree": 6, "disagree": 0}, "on_each_pair's_order": {"agree": 9, "disagree": 0, "too_close_to_tell": 6}, "mean_difference": 0.118, "mean_absolute_difference_as_percent_of_the_mean_size": 7.5, "mean_absolute_difference_in_changes_between_members_as_percent_of_their_mean_size": 11.6}, "CCSD(T) on a cluster against r²SCAN+rVV10": {"on_each_member's_sign": {"agree": 6, "disagree": 0}, "on_each_pair's_order": {"agree": 9, "disagree": 0, "too_close_to_tell": 6}, "mean_difference": 0.122, "mean_absolute_difference_as_percent_of_the_mean_size": 7.7, "mean_absolute_difference_in_changes_between_members_as_percent_of_their_mean_size": 15.1}, "RPBE against r²SCAN+rVV10": {"on_each_member's_sign": {"agree": 6, "disagree": 0}, "on_each_pair's_order": {"agree": 9, "disagree": 1, "too_close_to_tell": 5}, "mean_difference": 0.66, "mean_absolute_difference_as_percent_of_the_mean_size": 41.9, "mean_absolute_difference_in_changes_between_members_as_percent_of_their_mean_size": 25.5}}}, {"quantity": "the saddle's energy from the gas, in eV", "methods_and_checks": ["Plane-wave PAW DFT on slabs in the DFT code, with no zero-point terms. A learned potential proposed the structures, r²SCAN+rVV10 converged them, and any other method is a single point on those. This sort of step hasn't been checked against measurements. Where 17 of our saddles' energies from the gas were set against experiments, mostly for small molecules on silicon and metals, r²SCAN+rVV10 was off by 0.38 eV on average (70% of their mean size), and too low in 16. On the same structures the error was 0.30 eV (55%) in rev-vdW-DF2, 0.28 eV (51%) in RPBE. RPBE has no dispersion term, so can put a state that dispersion binds, as it does a large adsorbed molecule, far too high. The methods' agreement is therefore also counted without it. A value “on a cluster” is a hybrid's on the slab, corrected to the named method on a cluster that is cut from it, and so isn't independent of that hybrid's."], "members": [{"member": "Cl", "r²SCAN+rVV10": 1.56, "CCSD(T) on a cluster": 1.7, "HSE06-D3(BJ)": 1.4, "rev-vdW-DF2": 1.42, "RPBE": 2.6, "ωB97M-V": 1.67}, {"member": "NC₄H₈", "r²SCAN+rVV10": 0.7, "CCSD(T) on a cluster": 0.68, "HSE06-D3(BJ)": 0.44, "rev-vdW-DF2": 0.63, "RPBE": 1.87, "ωB97M-V": 0.68}, {"member": "NEt₂", "r²SCAN+rVV10": 0.68, "CCSD(T) on a cluster": 0.66, "HSE06-D3(BJ)": 0.45, "rev-vdW-DF2": 0.62, "RPBE": 2.01, "ωB97M-V": 0.66}, {"member": "NMe₂", "r²SCAN+rVV10": 0.77, "CCSD(T) on a cluster": 0.77, "HSE06-D3(BJ)": 0.53, "rev-vdW-DF2": 0.7, "RPBE": 1.84, "ωB97M-V": 0.78}, {"member": "OEt", "r²SCAN+rVV10": 1.6, "CCSD(T) on a cluster": 1.64, "HSE06-D3(BJ)": 1.34, "rev-vdW-DF2": 1.49, "RPBE": 2.58, "ωB97M-V": 1.59}, {"member": "OMe", "r²SCAN+rVV10": 1.64, "CCSD(T) on a cluster": 1.69, "HSE06-D3(BJ)": 1.4, "rev-vdW-DF2": 1.53, "RPBE": 2.51, "ωB97M-V": 1.65}], "agreement": {"margin": 0.03, "all methods but CCSD(T) on a cluster and RPBE": {"on_each_member's_sign": {"agree": 6, "disagree": 0}, "on_each_pair's_order": {"agree": 12, "disagree": 1, "too_close_to_tell": 2}}, "all methods": {"on_each_member's_sign": {"agree": 6, "disagree": 0}, "on_each_pair's_order": {"agree": 9, "disagree": 4, "too_close_to_tell": 2}}, "HSE06-D3(BJ) against r²SCAN+rVV10": {"on_each_member's_sign": {"agree": 6, "disagree": 0}, "on_each_pair's_order": {"agree": 12, "disagree": 1, "too_close_to_tell": 2}, "mean_difference": -0.232, "mean_absolute_difference_as_percent_of_the_mean_size": 20.0, "mean_absolute_difference_in_changes_between_members_as_percent_of_their_mean_size": 7.1}, "rev-vdW-DF2 against r²SCAN+rVV10": {"on_each_member's_sign": {"agree": 6, "disagree": 0}, "on_each_pair's_order": {"agree": 14, "disagree": 0, "too_close_to_tell": 1}, "mean_difference": -0.0933, "mean_absolute_difference_as_percent_of_the_mean_size": 8.1, "mean_absolute_difference_in_changes_between_members_as_percent_of_their_mean_size": 6.8}, "ωB97M-V against r²SCAN+rVV10": {"on_each_member's_sign": {"agree": 6, "disagree": 0}, "on_each_pair's_order": {"agree": 12, "disagree": 1, "too_close_to_tell": 2}, "mean_difference": 0.0133, "mean_absolute_difference_as_percent_of_the_mean_size": 2.6, "mean_absolute_difference_in_changes_between_members_as_percent_of_their_mean_size": 9.2}, "CCSD(T) on a cluster against r²SCAN+rVV10": {"on_each_member's_sign": {"agree": 6, "disagree": 0}, "on_each_pair's_order": {"agree": 12, "disagree": 1, "too_close_to_tell": 2}, "mean_difference": 0.0317, "mean_absolute_difference_as_percent_of_the_mean_size": 3.9, "mean_absolute_difference_in_changes_between_members_as_percent_of_their_mean_size": 12.7}, "RPBE against r²SCAN+rVV10": {"on_each_member's_sign": {"agree": 6, "disagree": 0}, "on_each_pair's_order": {"agree": 9, "disagree": 3, "too_close_to_tell": 3}, "mean_difference": 1.08, "mean_absolute_difference_as_percent_of_the_mean_size": 92.9, "mean_absolute_difference_in_changes_between_members_as_percent_of_their_mean_size": 35.0}}}, {"quantity": "the adsorption energy, in eV", "methods_and_checks": ["Plane-wave PAW DFT on slabs in the DFT code, with no zero-point terms. A learned potential proposed the structures, r²SCAN+rVV10 converged them, and any other method is a single point on those. This sort of step hasn't been checked against measurements. Where 17 of our saddles' energies from the gas were set against experiments, mostly for small molecules on silicon and metals, r²SCAN+rVV10 was off by 0.38 eV on average (70% of their mean size), and too low in 16. On the same structures the error was 0.30 eV (55%) in rev-vdW-DF2, 0.28 eV (51%) in RPBE. RPBE has no dispersion term, so can put a state that dispersion binds, as it does a large adsorbed molecule, far too high. The methods' agreement is therefore also counted without it. A value “on a cluster” is a hybrid's on the slab, corrected to the named method on a cluster that is cut from it, and so isn't independent of that hybrid's."], "members": [{"member": "Cl", "r²SCAN+rVV10": -0.29, "CCSD(T) on a cluster": -0.38, "HSE06-D3(BJ)": -0.43, "rev-vdW-DF2": -0.31, "RPBE": 0.29, "ωB97M-V": -0.39}, {"member": "NC₄H₈", "r²SCAN+rVV10": -0.51, "CCSD(T) on a cluster": -0.6, "HSE06-D3(BJ)": -0.65, "rev-vdW-DF2": -0.52, "RPBE": 0.37, "ωB97M-V": -0.62}, {"member": "NEt₂", "r²SCAN+rVV10": -0.55, "CCSD(T) on a cluster": -0.66, "HSE06-D3(BJ)": -0.69, "rev-vdW-DF2": -0.56, "RPBE": 0.44, "ωB97M-V": -0.69}, {"member": "NMe₂", "r²SCAN+rVV10": -0.43, "CCSD(T) on a cluster": -0.51, "HSE06-D3(BJ)": -0.56, "rev-vdW-DF2": -0.45, "RPBE": 0.32, "ωB97M-V": -0.52}, {"member": "OEt", "r²SCAN+rVV10": -0.38, "CCSD(T) on a cluster": -0.47, "HSE06-D3(BJ)": -0.51, "rev-vdW-DF2": -0.4, "RPBE": 0.3, "ωB97M-V": -0.48}, {"member": "OMe", "r²SCAN+rVV10": -0.34, "CCSD(T) on a cluster": -0.42, "HSE06-D3(BJ)": -0.45, "rev-vdW-DF2": -0.35, "RPBE": 0.3, "ωB97M-V": -0.43}], "agreement": {"margin": 0.03, "all methods but CCSD(T) on a cluster and RPBE": {"on_each_member's_sign": {"agree": 6, "disagree": 0}, "on_each_pair's_order": {"agree": 14, "disagree": 0, "too_close_to_tell": 1}}, "all methods": {"on_each_member's_sign": {"agree": 0, "disagree": 6}, "on_each_pair's_order": {"agree": 0, "disagree": 9, "too_close_to_tell": 6}}, "HSE06-D3(BJ) against r²SCAN+rVV10": {"on_each_member's_sign": {"agree": 6, "disagree": 0}, "on_each_pair's_order": {"agree": 14, "disagree": 0, "too_close_to_tell": 1}, "mean_difference": -0.132, "mean_absolute_difference_as_percent_of_the_mean_size": 31.6, "mean_absolute_difference_in_changes_between_members_as_percent_of_their_mean_size": 10.2}, "rev-vdW-DF2 against r²SCAN+rVV10": {"on_each_member's_sign": {"agree": 6, "disagree": 0}, "on_each_pair's_order": {"agree": 15, "disagree": 0}, "mean_difference": -0.015, "mean_absolute_difference_as_percent_of_the_mean_size": 3.6, "mean_absolute_difference_in_changes_between_members_as_percent_of_their_mean_size": 4.8}, "ωB97M-V against r²SCAN+rVV10": {"on_each_member's_sign": {"agree": 6, "disagree": 0}, "on_each_pair's_order": {"agree": 15, "disagree": 0}, "mean_difference": -0.105, "mean_absolute_difference_as_percent_of_the_mean_size": 25.2, "mean_absolute_difference_in_changes_between_members_as_percent_of_their_mean_size": 16.7}, "CCSD(T) on a cluster against r²SCAN+rVV10": {"on_each_member's_sign": {"agree": 6, "disagree": 0}, "on_each_pair's_order": {"agree": 15, "disagree": 0}, "mean_difference": -0.09, "mean_absolute_difference_as_percent_of_the_mean_size": 21.6, "mean_absolute_difference_in_changes_between_members_as_percent_of_their_mean_size": 9.7}, "RPBE against r²SCAN+rVV10": {"on_each_member's_sign": {"agree": 0, "disagree": 6}, "on_each_pair's_order": {"agree": 0, "disagree": 9, "too_close_to_tell": 6}, "mean_difference": 0.753, "mean_absolute_difference_as_percent_of_the_mean_size": 180.8, "mean_absolute_difference_in_changes_between_members_as_percent_of_their_mean_size": 152.7}}}, {"quantity": "the reaction energy, in eV", "methods_and_checks": ["Plane-wave PAW DFT on slabs in the DFT code, with no zero-point terms. A learned potential proposed the structures, r²SCAN+rVV10 converged them, and any other method is a single point on those. This sort of step hasn't been checked against measurements. Where 17 of our saddles' energies from the gas were set against experiments, mostly for small molecules on silicon and metals, r²SCAN+rVV10 was off by 0.38 eV on average (70% of their mean size), and too low in 16. On the same structures the error was 0.30 eV (55%) in rev-vdW-DF2, 0.28 eV (51%) in RPBE. RPBE has no dispersion term, so can put a state that dispersion binds, as it does a large adsorbed molecule, far too high. The methods' agreement is therefore also counted without it. A value “on a cluster” is a hybrid's on the slab, corrected to the named method on a cluster that is cut from it, and so isn't independent of that hybrid's."], "members": [{"member": "Cl", "r²SCAN+rVV10": 0.84, "CCSD(T) on a cluster": 0.73, "HSE06-D3(BJ)": 0.59, "rev-vdW-DF2": 0.73, "RPBE": 1.19, "ωB97M-V": 0.81}, {"member": "NC₄H₈", "r²SCAN+rVV10": 0.17, "CCSD(T) on a cluster": 0.12, "HSE06-D3(BJ)": -0.09, "rev-vdW-DF2": 0.11, "RPBE": 0.44, "ωB97M-V": 0.16}, {"member": "NEt₂", "r²SCAN+rVV10": 0.05, "CCSD(T) on a cluster": 0.03, "HSE06-D3(BJ)": -0.2, "rev-vdW-DF2": -0.01, "RPBE": 0.23, "ωB97M-V": 0.07}, {"member": "NMe₂", "r²SCAN+rVV10": 0.1, "CCSD(T) on a cluster": 0.06, "HSE06-D3(BJ)": -0.16, "rev-vdW-DF2": 0.04, "RPBE": 0.37, "ωB97M-V": 0.1}, {"member": "OEt", "r²SCAN+rVV10": 0.7, "CCSD(T) on a cluster": 0.64, "HSE06-D3(BJ)": 0.39, "rev-vdW-DF2": 0.59, "RPBE": 0.91, "ωB97M-V": 0.68}, {"member": "OMe", "r²SCAN+rVV10": 0.67, "CCSD(T) on a cluster": 0.6, "HSE06-D3(BJ)": 0.35, "rev-vdW-DF2": 0.57, "RPBE": 0.95, "ωB97M-V": 0.64}], "agreement": {"margin": 0.03, "all methods but CCSD(T) on a cluster and RPBE": {"on_each_member's_sign": {"agree": 3, "disagree": 3}, "on_each_pair's_order": {"agree": 13, "disagree": 0, "too_close_to_tell": 2}}, "all methods": {"on_each_member's_sign": {"agree": 3, "disagree": 3}, "on_each_pair's_order": {"agree": 13, "disagree": 1, "too_close_to_tell": 1}}, "HSE06-D3(BJ) against r²SCAN+rVV10": {"on_each_member's_sign": {"agree": 3, "disagree": 3}, "on_each_pair's_order": {"agree": 14, "disagree": 0, "too_close_to_tell": 1}, "mean_difference": -0.275, "mean_absolute_difference_as_percent_of_the_mean_size": 65.2, "mean_absolute_difference_in_changes_between_members_as_percent_of_their_mean_size": 8.5}, "rev-vdW-DF2 against r²SCAN+rVV10": {"on_each_member's_sign": {"agree": 5, "disagree": 0, "too_close_to_tell": 1}, "on_each_pair's_order": {"agree": 14, "disagree": 0, "too_close_to_tell": 1}, "mean_difference": -0.0833, "mean_absolute_difference_as_percent_of_the_mean_size": 19.8, "mean_absolute_difference_in_changes_between_members_as_percent_of_their_mean_size": 7.0}, "ωB97M-V against r²SCAN+rVV10": {"on_each_member's_sign": {"agree": 6, "disagree": 0}, "on_each_pair's_order": {"agree": 13, "disagree": 0, "too_close_to_tell": 2}, "mean_difference": -0.0117, "mean_absolute_difference_as_percent_of_the_mean_size": 4.3, "mean_absolute_difference_in_changes_between_members_as_percent_of_their_mean_size": 5.6}, "CCSD(T) on a cluster against r²SCAN+rVV10": {"on_each_member's_sign": {"agree": 5, "disagree": 0, "too_close_to_tell": 1}, "on_each_pair's_order": {"agree": 13, "disagree": 0, "too_close_to_tell": 2}, "mean_difference": -0.0583, "mean_absolute_difference_as_percent_of_the_mean_size": 13.8, "mean_absolute_difference_in_changes_between_members_as_percent_of_their_mean_size": 8.8}, "RPBE against r²SCAN+rVV10": {"on_each_member's_sign": {"agree": 6, "disagree": 0}, "on_each_pair's_order": {"agree": 14, "disagree": 0, "too_close_to_tell": 1}, "mean_difference": 0.26, "mean_absolute_difference_as_percent_of_the_mean_size": 61.7, "mean_absolute_difference_in_changes_between_members_as_percent_of_their_mean_size": 17.0}}}]}